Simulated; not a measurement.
{"material": "ScPt on InP(001)", "family": "metallic compounds on III–V and II–VI semiconductors", "design": {"semiconductor": "InP", "face": "(001)", "contact": "ScPt"}, "name": "ScPt on InP(001)", "semiconductor": "InP", "semiconductor_face": "(001)", "contact": "ScPt", "contact_structure": "relaxed from COD 1523662", "contact_space_group": "Pm-3m", "spin": "none, so any magnetic order is left out", "terminating_element": null, "segregated_element": null, "method": "Periodic cells of alternating semiconductor and contact, each with two interfaces and its own orientation of the contact, which takes the strain. The learned potential PET-MAD chose each cell's endings and arrangement. Our DFT code then relaxed all but the semiconductor's middle in r²SCAN (PAW, 480 eV). A barrier joins r²SCAN's Fermi level to the bulk's HSE06 band edges through the electrostatic potential in that middle, with spin–orbit coupling in the valence edge. It and the interface energy are means of the cell's two interfaces. The interface energy is against the bulk semiconductor and the strained contact, whose strain energy is the learned potential's, at the chemical potentials given, which are in the middle of any range that is left free, and against the pure element for any added atoms. That with no reservoir has each cell at the potentials that favour it least, of those that the two crystals allow. A relaxation has settled once its forces are under 0.12 eV/Å and the next step promises under 0.03 eV, or once they are under 0.35 eV/Å and two steps have gained under 0.03 eV.", "check_against_measurements": {"summary": "This method failed its comparison with measurements on such contacts. Against 47 published barriers of cleanly laid contacts on III–V crystals, nearly all pure metals and two on an antimony-covered face, it was 0.30 eV off (root mean square), and 0.19 eV too low on average. The difference between two contacts on one crystal was 0.22 eV off, which is worse than the 0.17 eV of predicting none, though the difference between two semiconductors under one metal did beat that. These compounds, the ordered alloys and interface energies are unchecked. So these values are this method's, and aren't known to be a real contact's.", "properties": {}}, "notes": ["every interface is clean and at 0 K; the search lets the outer 3 to 4 Å of each crystal mix, which for a reactive metal can take up most or all of the contact, as that may be only 11 Å thick", "the search is short and can miss the lowest arrangement, and the barriers have no image lowering or band bending", "the k-mesh is shifted to leave out the zone's centre, so states at a band's very edge aren't sampled; a negative barrier means that the Fermi level lies in the band, and its size is rough", "VASP supplied the band edges' small steps from the k-mesh to the true extrema, and the spin–orbit shift"], "caution": "Some of these results are doubtful; see the notes after them.", "electron_barrier_eV": 0.26, "hole_barrier_eV": 1.07, "hse06_band_gap_eV": 1.34, "interface_energy_J_per_m2": 0.28, "interface_energy_with_no_reservoir_J_per_m2": 1.07, "values_are": "means over the cells", "cells_without_a_result": 0, "barrier_standard_error_eV": 0.11, "barrier_standard_error_is": "from the difference between a cell's two interfaces", "chemical_potentials_against_the_elements_eV": {"In": -0.38, "P": -0.38, "Sc": -1.32, "Pt": -1.32}, "cells": [{"contact_face": "(100)", "contact_strains_percent": [0.5, 0.5], "area_angstrom2": 87.1, "formula": "In40P47Pt32Sc40", "electron_barrier_eV": 0.36, "hole_barrier_eV": 0.97, "interface_energy_J_per_m2": 0.11, "k_mesh": [4, 4, 1], "largest_force_eV_per_angstrom": 0.095, "relaxation_settled": true, "thickest_mixed_layer_angstrom": 0.0, "contact_atoms": 72, "contact_atoms_over_3.6_angstrom_from_the_semiconductors": 44, "structure_from_the_learned_potential": {"lattice_angstrom": [[4.174, 8.349, 0.0], [-8.349, 4.174, 0.0], [2.594, -4.331, 40.186]], "species": ["Sc", "Sc", "Sc", "Sc", "Sc", "Sc", "Sc", "Sc", "Pt", "Pt", "Pt", "Pt", "Pt", "Pt", "Pt", "Pt", "Sc", "Sc", "Sc", "Sc", "Sc", "Sc", "Sc", "Sc", "P", "P", "P", "P", "P", "P", "In", "In", "In", "In", "In", "P", "P", "P", "P", "P", "In", "In", "In", "In", "In", "P", "P", "P", "P", "P", "In", "In", "In", "In", "In", "P", "P", "P", "P", "P", "In", "In", "In", "In", "In", "P", "P", "P", "P", "P", "In", "In", "In", "In", "In", "P", "P", "P", "P", "P", "In", "In", "In", "In", "In", "P", "P", "P", "P", "P", "In", "In", "In", "In", "In", "P", "P", "P", "P", "P", "In", "In", "In", "In", "In", "P", "P", "P", "P", "P", "P", "Sc", "Sc", "Sc", "Sc", "Sc", "Sc", "Sc", "Sc", "Pt", "Pt", "Pt", "Pt", "Pt", "Pt", "Pt", "Pt", "Sc", "Sc", "Sc", "Sc", "Sc", "Sc", "Sc", "Sc", "Pt", "Pt", "Pt", "Pt", "Pt", "Pt", "Pt", "Pt", "Sc", "Sc", "Sc", "Sc", "Sc", "Sc", "Sc", "Sc", "Pt", "Pt", "Pt", "Pt", "Pt", "Pt", "Pt", "Pt"], "cartesian_positions_angstrom": [[-3.496, 11.303, -16.884], [-2.379, 8.112, -16.909], [0.579, 9.297, -16.866], [-5.412, 7.018, -16.91], [-0.356, 1.866, -16.74], [1.8, 6.126, -16.769], [-1.272, 4.982, -16.663], [-4.464, 4.02, -16.868], [0.978, 3.885, -15.438], [-4.33, 9.038, -15.37], [-0.579, 7.293, -15.136], [-6.369, 5.04, -15.26], [-2.703, 2.981, -15.156], [2.374, 8.336, -15.076], [-1.492, 10.303, -15.154], [-3.402, 6.063, -15.13], [-3.694, 11.395, -13.844], [-0.534, 1.921, -13.592], [1.7, 6.196, -13.537], [0.429, 9.196, -13.339], [-1.478, 5.19, -13.316], [-4.587, 3.976, -13.341], [-5.472, 7.192, -13.43], [-2.563, 8.368, -13.358], [0.674, 4.02, -13.043], [-6.785, 5.01, -12.654], [-2.542, 2.828, -12.33], [-3.522, 6.201, -12.177], [-4.565, 9.759, -12.059], [-0.012, 7.084, -11.793], [-1.936, 10.39, -10.812], [2.029, 6.269, -10.247], [-7.03, 6.13, -10.221], [-1.968, 6.358, -10.134], [-1.482, 2.156, -10.099], [-6.276, 4.019, -8.991], [-6.313, 8.272, -8.906], [-2.113, 8.527, -8.892], [-2.042, 4.238, -8.745], [2.103, 8.362, -8.813], [-0.034, 8.401, -7.393], [-4.241, 4.184, -7.437], [-4.2, 8.335, -7.43], [0.05, -0.09, -7.378], [0.047, 4.196, -7.282], [-4.172, 2.123, -5.914], [-4.187, 6.259, -5.936], [-4.18, 10.381, -5.894], [0.015, 2.039, -5.914], [0.006, 6.315, -5.893], [2.087, 6.262, -4.428], [-2.087, 2.087, -4.428], [-2.087, 6.262, -4.428], [-2.087, 10.436, -4.428], [-6.262, 6.262, -4.428], [2.087, 8.349, -2.952], [-2.087, 4.174, -2.952], [-2.087, 8.349, -2.952], [-6.262, 4.174, -2.952], [2.087, 4.174, -2.952], [-4.174, 8.349, -1.476], [0.0, 0.0, -1.476], [0.0, 4.174, -1.476], [0.0, 8.349, -1.476], [-4.174, 4.174, -1.476], [-4.174, 10.436, 0.0], [0.0, 2.087, 0.0], [0.0, 6.262, 0.0], [-4.174, 2.087, 0.0], [-4.174, 6.262, 0.0], [-2.087, 6.262, 1.476], [-2.087, 10.436, 1.476], [-6.262, 6.262, 1.476], [2.087, 6.262, 1.476], [-2.087, 2.087, 1.476], [-2.087, 8.349, 2.952], [-6.262, 4.174, 2.952], [2.087, 4.174, 2.952], [2.087, 8.349, 2.952], [-2.087, 4.174, 2.952], [0.0, 4.174, 4.428], [0.0, 8.349, 4.428], [-4.174, 4.174, 4.428], [-4.174, 8.349, 4.428], [0.0, 0.0, 4.428], [0.052, 6.255, 5.892], [-4.211, 2.087, 5.912], [-4.127, 6.275, 5.912], [-4.173, 10.423, 5.938], [-0.055, 2.091, 5.894], [-6.284, 6.304, 7.281], [2.098, 6.237, 7.428], [-2.143, 2.057, 7.393], [-1.999, 6.312, 7.375], [-2.096, 10.374, 7.436], [-2.108, 4.192, 8.811], [-6.318, 4.218, 8.752], [1.912, 8.322, 8.893], [-6.19, 8.295, 8.903], [-1.937, 8.335, 8.988], [-4.241, 4.8, 10.112], [-0.092, 0.118, 10.138], [-4.049, 7.598, 10.226], [-0.015, 4.11, 10.237], [0.044, 8.496, 10.798], [-0.823, 2.07, 11.795], [0.678, 5.875, 12.042], [-4.116, 11.092, 12.186], [-4.89, 3.727, 12.344], [-2.942, 7.834, 12.662], [-6.104, 6.935, 13.056], [2.079, 7.904, 13.359], [-5.132, 9.147, 13.445], [-1.884, 10.026, 13.313], [-7.27, 4.786, 13.342], [-2.907, 2.528, 13.375], [0.064, 3.796, 13.513], [-3.988, 5.734, 13.627], [-0.953, 6.774, 13.823], [-3.968, 11.2, 15.12], [-2.035, 4.483, 15.116], [0.122, 8.97, 15.142], [-5.068, 3.552, 15.108], [-2.986, 8.247, 15.251], [-0.961, 1.529, 15.219], [1.345, 6.143, 15.347], [-5.935, 7.075, 15.46], [-7.029, 4.886, 16.72], [-1.934, 10.151, 16.845], [0.172, 3.84, 16.754], [-3.913, 5.869, 16.818], [-5.021, 9.168, 16.866], [-2.999, 2.659, 16.866], [-0.928, 6.94, 16.875], [2.296, 8.038, 16.912], [-1.861, 4.727, 18.463], [-0.687, 1.758, 18.471], [-6.017, 7.023, 18.365], [-4.845, 3.844, 18.586], [0.088, 8.945, 18.449], [1.104, 5.934, 18.54], [-4.004, 11.263, 18.542], [-3.032, 8.016, 18.444], [-2.886, 2.692, 20.119], [2.262, 8.031, 20.12], [-6.96, 4.869, 20.066], [-1.908, 10.108, 20.097], [-0.963, 6.963, 20.084], [0.24, 3.807, 20.077], [-5.066, 9.102, 20.097], [-3.948, 5.933, 20.1], [-1.938, 4.849, 21.646], [-0.592, 1.617, 21.655], [-5.956, 6.91, 21.688], [-4.942, 3.782, 21.837], [0.008, 9.039, 21.726], [1.098, 6.008, 21.688], [-3.854, 11.189, 21.717], [-3.064, 8.107, 21.792]]}, "structure_relaxed_in_r2scan": {"lattice_angstrom": [[4.174, 8.349, 0.0], [-8.349, 4.174, 0.0], [2.612, -4.375, 40.217]], "species": ["Sc", "Sc", "Sc", "Sc", "Sc", "Sc", "Sc", "Sc", "Pt", "Pt", "Pt", "Pt", "Pt", "Pt", "Pt", "Pt", "Sc", "Sc", "Sc", "Sc", "Sc", "Sc", "Sc", "Sc", "P", "P", "P", "P", "P", "P", "In", "In", "In", "In", "In", "P", "P", "P", "P", "P", "In", "In", "In", "In", "In", "P", "P", "P", "P", "P", "In", "In", "In", "In", "In", "P", "P", "P", "P", "P", "In", "In", "In", "In", "In", "P", "P", "P", "P", "P", "In", "In", "In", "In", "In", "P", "P", "P", "P", "P", "In", "In", "In", "In", "In", "P", "P", "P", "P", "P", "In", "In", "In", "In", "In", "P", "P", "P", "P", "P", "In", "In", "In", "In", "In", "P", "P", "P", "P", "P", "P", "Sc", "Sc", "Sc", "Sc", "Sc", "Sc", "Sc", "Sc", "Pt", "Pt", "Pt", "Pt", "Pt", "Pt", "Pt", "Pt", "Sc", "Sc", "Sc", "Sc", "Sc", "Sc", "Sc", "Sc", "Pt", "Pt", "Pt", "Pt", "Pt", "Pt", "Pt", "Pt", "Sc", "Sc", "Sc", "Sc", "Sc", "Sc", "Sc", "Sc", "Pt", "Pt", "Pt", "Pt", "Pt", "Pt", "Pt", "Pt"], "cartesian_positions_angstrom": [[-3.484, 11.32, -16.836], [-2.411, 8.15, -16.868], [0.62, 9.248, -16.828], [-5.523, 7.127, -16.812], [-0.349, 1.888, -16.754], [1.761, 6.112, -16.771], [-1.42, 5.044, -16.758], [-4.5, 4.037, -16.81], [0.689, 4.029, -15.382], [-4.304, 9.048, -15.288], [-0.524, 7.218, -15.193], [-6.398, 5.084, -15.226], [-2.569, 3.0, -15.196], [2.493, 8.284, -15.095], [-1.414, 10.262, -15.16], [-3.459, 6.094, -15.138], [-3.596, 11.352, -13.761], [-0.466, 1.868, -13.546], [1.756, 6.184, -13.53], [0.495, 9.16, -13.402], [-1.446, 5.173, -13.346], [-4.546, 3.982, -13.354], [-5.442, 7.219, -13.357], [-2.493, 8.31, -13.319], [0.685, 4.01, -12.945], [-6.725, 4.99, -12.591], [-2.523, 2.813, -12.402], [-3.485, 6.17, -12.159], [-4.539, 9.706, -12.026], [-0.027, 7.094, -11.822], [-1.884, 10.392, -10.822], [2.037, 6.284, -10.264], [-7.034, 6.124, -10.175], [-1.983, 6.368, -10.114], [-1.479, 2.163, -10.13], [-6.265, 4.0, -8.981], [-6.314, 8.288, -8.911], [-2.104, 8.539, -8.885], [-2.042, 4.235, -8.752], [2.098, 8.376, -8.828], [-0.027, 8.397, -7.389], [-4.235, 4.188, -7.427], [-4.201, 8.344, -7.432], [0.051, -0.091, -7.386], [0.044, 4.192, -7.289], [-4.17, 2.12, -5.906], [-4.184, 6.266, -5.93], [-4.182, 10.386, -5.887], [0.011, 2.037, -5.912], [0.004, 6.313, -5.89], [2.087, 6.262, -4.428], [-2.087, 2.087, -4.428], [-2.087, 6.262, -4.428], [-2.087, 10.436, -4.428], [-6.262, 6.262, -4.428], [2.087, 8.349, -2.952], [-2.087, 4.174, -2.952], [-2.087, 8.349, -2.952], [-6.262, 4.174, -2.952], [2.087, 4.174, -2.952], [-4.174, 8.349, -1.476], [0.0, 0.0, -1.476], [0.0, 4.174, -1.476], [0.0, 8.349, -1.476], [-4.174, 4.174, -1.476], [-4.174, 10.436, 0.0], [0.0, 2.087, 0.0], [0.0, 6.262, 0.0], [-4.174, 2.087, 0.0], [-4.174, 6.262, 0.0], [-2.087, 6.262, 1.476], [-2.087, 10.436, 1.476], [-6.262, 6.262, 1.476], [2.087, 6.262, 1.476], [-2.087, 2.087, 1.476], [-2.087, 8.349, 2.952], [-6.262, 4.174, 2.952], [2.087, 4.174, 2.952], [2.087, 8.349, 2.952], [-2.087, 4.174, 2.952], [0.0, 4.174, 4.428], [0.0, 8.349, 4.428], [-4.174, 4.174, 4.428], [-4.174, 8.349, 4.428], [0.0, 0.0, 4.428], [0.053, 6.256, 5.888], [-4.208, 2.089, 5.907], [-4.124, 6.273, 5.91], [-4.18, 10.426, 5.931], [-0.055, 2.09, 5.889], [-6.282, 6.308, 7.282], [2.094, 6.236, 7.439], [-2.137, 2.059, 7.394], [-1.994, 6.318, 7.382], [-2.102, 10.373, 7.426], [-2.108, 4.191, 8.816], [-6.332, 4.22, 8.742], [1.909, 8.332, 8.902], [-6.197, 8.294, 8.905], [-1.909, 8.346, 8.984], [-4.252, 4.772, 10.104], [-0.094, 0.12, 10.136], [-4.032, 7.562, 10.167], [-0.021, 4.113, 10.255], [0.051, 8.508, 10.824], [-0.82, 2.072, 11.84], [0.769, 5.873, 12.013], [-4.061, 11.129, 12.193], [-4.846, 3.73, 12.359], [-2.918, 7.877, 12.604], [-6.086, 6.937, 13.007], [2.163, 7.973, 13.365], [-5.129, 9.164, 13.362], [-1.864, 10.059, 13.334], [-7.246, 4.817, 13.377], [-2.857, 2.627, 13.457], [0.095, 3.849, 13.539], [-3.945, 5.772, 13.588], [-0.877, 6.863, 13.715], [-4.012, 11.133, 15.137], [-1.965, 4.675, 15.175], [0.196, 9.026, 15.145], [-5.159, 3.649, 15.151], [-2.932, 8.145, 15.239], [-0.937, 1.584, 15.287], [1.383, 6.141, 15.28], [-6.104, 6.884, 15.436], [-7.112, 4.791, 16.806], [-1.922, 10.092, 16.814], [0.17, 3.829, 16.795], [-3.989, 5.867, 16.823], [-5.042, 9.045, 16.792], [-3.009, 2.739, 16.832], [-0.885, 6.941, 16.845], [2.294, 8.003, 16.887], [-1.919, 4.833, 18.447], [-0.855, 1.775, 18.496], [-6.085, 6.913, 18.405], [-4.973, 3.838, 18.61], [0.163, 9.033, 18.461], [1.202, 5.911, 18.554], [-3.982, 11.058, 18.526], [-2.99, 7.968, 18.443], [-2.953, 2.767, 20.147], [2.277, 8.003, 20.13], [-7.107, 4.834, 20.107], [-1.902, 10.068, 20.137], [-0.897, 6.966, 20.099], [0.195, 3.82, 20.086], [-5.052, 9.014, 20.114], [-3.984, 5.909, 20.132], [-1.9, 4.897, 21.676], [-0.814, 1.73, 21.671], [-6.063, 6.9, 21.658], [-5.07, 3.797, 21.863], [0.125, 9.005, 21.76], [1.19, 5.958, 21.747], [-3.963, 11.065, 21.747], [-2.964, 8.011, 21.824]]}}, {"contact_face": "(110)", "contact_strains_percent": [0.5, -5.3], "area_angstrom2": 87.1, "formula": "In40P44Pt35Sc37", "electron_barrier_eV": 0.16, "hole_barrier_eV": 1.18, "interface_energy_J_per_m2": 0.44, "rough_electron_barriers_at_the_semiconductors_upper_and_lower_faces_from_the_field_in_its_middle_eV": [-0.06, 0.39], "k_mesh": [4, 4, 1], "largest_force_eV_per_angstrom": 0.061, "relaxation_settled": true, "thickest_mixed_layer_angstrom": 0.4, "contact_atoms": 72, "contact_atoms_over_3.6_angstrom_from_the_semiconductors": 48, "structure_from_the_learned_potential": {"lattice_angstrom": [[4.174, 8.349, 0.0], [-8.349, 4.174, 0.0], [5.085, 2.506, 39.399]], "species": ["Sc", "Sc", "Sc", "Sc", "Sc", "Pt", "Sc", "Pt", "Pt", "Pt", "Pt", "Pt", "Pt", "Pt", "Pt", "Pt", "Pt", "Sc", "Sc", "Sc", "Sc", "Sc", "Sc", "P", "P", "P", "P", "In", "In", "In", "In", "In", "P", "P", "P", "P", "P", "In", "In", "In", "In", "In", "P", "P", "P", "P", "P", "In", "In", "In", "In", "In", "P", "P", "P", "P", "P", "In", "In", "In", "In", "In", "P", "P", "P", "P", "P", "In", "In", "In", "In", "In", "P", "P", "P", "P", "P", "In", "In", "In", "In", "In", "P", "P", "P", "P", "P", "In", "In", "In", "In", "In", "P", "P", "P", "P", "P", "In", "In", "In", "In", "In", "P", "P", "Sc", "P", "P", "P", "Sc", "Sc", "Sc", "Sc", "Sc", "Sc", "Pt", "Pt", "Pt", "Pt", "Pt", "Pt", "Pt", "Pt", "Pt", "Pt", "Pt", "Pt", "Sc", "Sc", "Sc", "Sc", "Sc", "Sc", "Pt", "Pt", "Pt", "Pt", "Pt", "Pt", "Sc", "Sc", "Sc", "Sc", "Sc", "Sc", "Pt", "Pt", "Pt", "Pt", "Pt", "Pt", "Sc", "Sc", "Sc", "Sc", "Sc", "Sc"], "cartesian_positions_angstrom": [[-4.81, 3.145, -15.987], [-2.794, 7.386, -16.033], [-5.6, 8.836, -15.875], [-7.512, 4.509, -15.904], [-1.915, 1.746, -15.846], [-2.358, 4.531, -15.872], [-0.015, 6.01, -15.558], [-0.251, 8.744, -15.664], [-5.129, 5.99, -15.671], [-3.055, 10.053, -15.594], [0.497, 3.189, -15.501], [2.522, 7.378, -15.486], [-6.049, 3.792, -13.775], [-4.18, 8.141, -13.708], [-3.347, 2.775, -13.747], [-0.51, 0.891, -13.64], [1.51, 5.372, -13.41], [-3.406, 5.465, -13.502], [-0.873, 3.739, -13.233], [-1.661, 8.938, -13.31], [-6.406, 6.518, -13.233], [-4.266, 10.807, -13.203], [1.264, 8.172, -13.098], [-0.799, 6.34, -12.699], [0.055, 10.158, -11.746], [-4.361, 6.875, -11.602], [-0.046, 1.969, -11.555], [2.484, 6.069, -10.674], [-2.476, 10.501, -10.573], [-2.151, 6.33, -10.366], [-2.15, 1.987, -10.085], [-6.313, 6.27, -10.022], [-2.045, 8.432, -8.936], [-2.102, 4.225, -8.877], [-6.24, 4.061, -8.835], [2.09, 8.124, -8.888], [2.069, 4.3, -8.809], [0.01, 8.328, -7.412], [-4.171, 4.16, -7.35], [-4.129, 8.36, -7.409], [-0.015, -0.036, -7.386], [-0.017, 4.228, -7.352], [-4.16, 2.059, -5.913], [-4.175, 6.272, -5.921], [-4.164, 10.42, -5.897], [-0.004, 2.087, -5.939], [-0.016, 6.289, -5.882], [2.087, 6.262, -4.428], [-2.087, 2.087, -4.428], [-2.087, 6.262, -4.428], [-2.087, 10.436, -4.428], [-6.262, 6.262, -4.428], [2.087, 8.349, -2.952], [-2.087, 4.174, -2.952], [-2.087, 8.349, -2.952], [-6.262, 4.174, -2.952], [2.087, 4.174, -2.952], [-4.174, 8.349, -1.476], [0.0, 0.0, -1.476], [0.0, 4.174, -1.476], [0.0, 8.349, -1.476], [-4.174, 4.174, -1.476], [-4.174, 10.436, 0.0], [0.0, 2.087, 0.0], [0.0, 6.262, 0.0], [-4.174, 2.087, 0.0], [-4.174, 6.262, 0.0], [-2.087, 6.262, 1.476], [-2.087, 10.436, 1.476], [-6.262, 6.262, 1.476], [2.087, 6.262, 1.476], [-2.087, 2.087, 1.476], [-2.087, 8.349, 2.952], [-6.262, 4.174, 2.952], [2.087, 4.174, 2.952], [2.087, 8.349, 2.952], [-2.087, 4.174, 2.952], [0.0, 4.174, 4.428], [0.0, 8.349, 4.428], [-4.174, 4.174, 4.428], [-4.174, 8.349, 4.428], [0.0, 0.0, 4.428], [-0.005, 6.262, 5.943], [-4.171, 2.085, 5.941], [-4.139, 6.251, 5.926], [-4.175, 10.436, 5.88], [-0.034, 2.097, 5.926], [-6.262, 6.263, 7.313], [2.116, 6.295, 7.35], [-2.1, 2.09, 7.441], [-2.077, 6.263, 7.444], [-2.119, 10.405, 7.35], [-6.024, 8.352, 8.794], [-6.497, 4.172, 8.795], [2.104, 8.318, 8.903], [-2.105, 8.383, 8.906], [-2.089, 4.174, 8.958], [0.3, 4.173, 10.179], [-4.475, 4.174, 10.186], [0.001, 8.353, 10.345], [4.082, 8.341, 10.51], [-4.083, 8.361, 10.514], [-0.351, 6.204, 11.664], [-3.832, 2.145, 11.677], [-2.086, 4.173, 11.856], [0.002, 2.227, 11.958], [-4.179, 6.117, 11.966], [-4.177, 10.441, 12.229], [-2.305, 6.922, 13.724], [-7.313, 4.291, 13.662], [-5.206, 8.238, 13.654], [-1.863, 1.431, 13.725], [-4.571, 2.742, 14.025], [0.401, 5.621, 14.011], [2.814, 6.965, 14.144], [-2.811, 9.757, 14.155], [0.713, 2.888, 14.198], [-4.891, 5.472, 14.206], [0.008, 8.35, 14.415], [-2.079, 4.169, 14.472], [-0.364, 0.696, 15.995], [-3.808, 7.665, 15.994], [1.842, 4.822, 16.138], [-6.015, 3.552, 16.176], [-3.075, 2.104, 16.365], [-1.08, 6.249, 16.347], [-4.176, 10.444, 16.421], [-6.259, 6.278, 16.451], [1.455, 7.651, 16.515], [-1.432, 9.069, 16.489], [-0.607, 3.441, 16.568], [-3.543, 4.922, 16.541], [0.73, 2.822, 19.101], [2.813, 6.984, 19.046], [-2.11, 4.228, 18.928], [-0.012, 8.428, 18.844], [-4.912, 5.618, 19.024], [-2.826, 9.781, 18.959], [-1.701, 1.422, 18.748], [0.383, 5.59, 18.701], [-4.567, 2.84, 18.679], [-2.49, 7.015, 18.671], [-7.34, 4.229, 18.67], [-5.246, 8.388, 18.669], [-0.342, 0.708, 21.174], [1.774, 4.889, 21.119], [-3.167, 2.148, 20.979], [-1.072, 6.333, 20.906], [-5.93, 3.504, 20.982], [-3.855, 7.672, 21.014], [1.347, 7.7, 21.207], [-0.711, 3.56, 21.265], [-1.401, 9.087, 21.267], [-3.473, 4.92, 21.314], [-4.12, 10.483, 21.344], [-6.256, 6.232, 21.421]]}, "structure_relaxed_in_r2scan": {"lattice_angstrom": [[4.174, 8.349, 0.0], [-8.349, 4.174, 0.0], [5.052, 2.49, 39.498]], "species": ["Sc", "Sc", "Sc", "Sc", "Sc", "Pt", "Sc", "Pt", "Pt", "Pt", "Pt", "Pt", "Pt", "Pt", "Pt", "Pt", "Pt", "Sc", "Sc", "Sc", "Sc", "Sc", "Sc", "P", "P", "P", "P", "In", "In", "In", "In", "In", "P", "P", "P", "P", "P", "In", "In", "In", "In", "In", "P", "P", "P", "P", "P", "In", "In", "In", "In", "In", "P", "P", "P", "P", "P", "In", "In", "In", "In", "In", "P", "P", "P", "P", "P", "In", "In", "In", "In", "In", "P", "P", "P", "P", "P", "In", "In", "In", "In", "In", "P", "P", "P", "P", "P", "In", "In", "In", "In", "In", "P", "P", "P", "P", "P", "In", "In", "In", "In", "In", "P", "P", "Sc", "P", "P", "P", "Sc", "Sc", "Sc", "Sc", "Sc", "Sc", "Pt", "Pt", "Pt", "Pt", "Pt", "Pt", "Pt", "Pt", "Pt", "Pt", "Pt", "Pt", "Sc", "Sc", "Sc", "Sc", "Sc", "Sc", "Pt", "Pt", "Pt", "Pt", "Pt", "Pt", "Sc", "Sc", "Sc", "Sc", "Sc", "Sc", "Pt", "Pt", "Pt", "Pt", "Pt", "Pt", "Sc", "Sc", "Sc", "Sc", "Sc", "Sc"], "cartesian_positions_angstrom": [[-4.818, 3.151, -15.989], [-2.81, 7.398, -16.038], [-5.585, 8.822, -15.844], [-7.524, 4.49, -15.902], [-1.93, 1.737, -15.833], [-2.35, 4.535, -15.908], [-0.006, 5.997, -15.551], [-0.269, 8.727, -15.753], [-5.129, 5.988, -15.662], [-3.071, 10.06, -15.561], [0.475, 3.149, -15.599], [2.516, 7.354, -15.504], [-6.057, 3.799, -13.748], [-4.133, 8.143, -13.665], [-3.345, 2.797, -13.737], [-0.516, 0.876, -13.628], [1.524, 5.374, -13.379], [-3.391, 5.454, -13.518], [-0.847, 3.753, -13.249], [-1.621, 8.956, -13.368], [-6.415, 6.541, -13.237], [-4.276, 10.792, -13.16], [1.284, 8.158, -13.071], [-0.781, 6.356, -12.708], [0.09, 10.123, -11.744], [-4.378, 6.816, -11.612], [-0.041, 2.006, -11.565], [2.505, 6.097, -10.627], [-2.438, 10.506, -10.624], [-2.131, 6.341, -10.38], [-2.139, 1.993, -10.084], [-6.328, 6.277, -10.01], [-2.057, 8.448, -8.937], [-2.106, 4.235, -8.874], [-6.245, 4.055, -8.852], [2.086, 8.14, -8.86], [2.057, 4.301, -8.794], [-0.005, 8.34, -7.414], [-4.181, 4.166, -7.362], [-4.13, 8.348, -7.412], [-0.006, -0.036, -7.384], [-0.032, 4.23, -7.347], [-4.164, 2.071, -5.904], [-4.176, 6.269, -5.908], [-4.164, 10.415, -5.888], [-0.004, 2.087, -5.927], [-0.016, 6.294, -5.873], [2.087, 6.262, -4.428], [-2.087, 2.087, -4.428], [-2.087, 6.262, -4.428], [-2.087, 10.436, -4.428], [-6.262, 6.262, -4.428], [2.087, 8.349, -2.952], [-2.087, 4.174, -2.952], [-2.087, 8.349, -2.952], [-6.262, 4.174, -2.952], [2.087, 4.174, -2.952], [-4.174, 8.349, -1.476], [0.0, 0.0, -1.476], [0.0, 4.174, -1.476], [0.0, 8.349, -1.476], [-4.174, 4.174, -1.476], [-4.174, 10.436, 0.0], [0.0, 2.087, 0.0], [0.0, 6.262, 0.0], [-4.174, 2.087, 0.0], [-4.174, 6.262, 0.0], [-2.087, 6.262, 1.476], [-2.087, 10.436, 1.476], [-6.262, 6.262, 1.476], [2.087, 6.262, 1.476], [-2.087, 2.087, 1.476], [-2.087, 8.349, 2.952], [-6.262, 4.174, 2.952], [2.087, 4.174, 2.952], [2.087, 8.349, 2.952], [-2.087, 4.174, 2.952], [0.0, 4.174, 4.428], [0.0, 8.349, 4.428], [-4.174, 4.174, 4.428], [-4.174, 8.349, 4.428], [0.0, 0.0, 4.428], [-0.0, 6.266, 5.922], [-4.173, 2.086, 5.922], [-4.138, 6.254, 5.909], [-4.174, 10.438, 5.871], [-0.033, 2.098, 5.91], [-6.259, 6.27, 7.31], [2.115, 6.293, 7.352], [-2.103, 2.092, 7.435], [-2.07, 6.271, 7.436], [-2.113, 10.417, 7.352], [-6.033, 8.352, 8.786], [-6.484, 4.189, 8.782], [2.108, 8.323, 8.885], [-2.104, 8.392, 8.888], [-2.088, 4.183, 8.914], [0.284, 4.164, 10.165], [-4.457, 4.204, 10.168], [0.003, 8.36, 10.318], [4.09, 8.333, 10.506], [-4.084, 8.4, 10.514], [-0.34, 6.212, 11.639], [-3.834, 2.159, 11.647], [-2.089, 4.188, 11.849], [-0.026, 2.224, 11.947], [-4.136, 6.154, 11.956], [-4.171, 10.458, 12.214], [-2.282, 6.95, 13.726], [-7.305, 4.296, 13.673], [-5.204, 8.25, 13.683], [-1.87, 1.422, 13.724], [-4.572, 2.728, 14.0], [0.414, 5.632, 13.987], [2.85, 6.925, 14.183], [-2.842, 9.792, 14.191], [0.719, 2.895, 14.167], [-4.883, 5.464, 14.166], [0.021, 8.353, 14.386], [-2.069, 4.181, 14.442], [-0.33, 0.718, 16.029], [-3.818, 7.658, 16.049], [1.837, 4.838, 16.159], [-5.982, 3.54, 16.19], [-3.086, 2.122, 16.396], [-1.061, 6.24, 16.387], [-4.173, 10.451, 16.463], [-6.257, 6.276, 16.454], [1.466, 7.657, 16.51], [-1.429, 9.056, 16.483], [-0.6, 3.434, 16.563], [-3.538, 4.925, 16.532], [0.724, 2.791, 19.173], [2.8, 6.959, 19.109], [-2.106, 4.198, 18.93], [-0.015, 8.384, 18.862], [-4.916, 5.598, 19.1], [-2.844, 9.756, 19.036], [-1.696, 1.394, 18.766], [0.39, 5.564, 18.74], [-4.583, 2.819, 18.702], [-2.498, 6.993, 18.709], [-7.337, 4.214, 18.703], [-5.257, 8.354, 18.713], [-0.361, 0.708, 21.269], [1.75, 4.87, 21.223], [-3.166, 2.116, 20.993], [-1.08, 6.306, 20.96], [-5.918, 3.473, 21.04], [-3.845, 7.662, 21.08], [1.325, 7.691, 21.268], [-0.74, 3.552, 21.324], [-1.4, 9.068, 21.34], [-3.466, 4.883, 21.388], [-4.141, 10.469, 21.403], [-6.252, 6.204, 21.497]]}}], "notes_on_the_results": {"notes": ["in cells 1 and 2 the two interfaces together are rich in the semiconductor's anions, as the search could choose among a face's endings and add atoms; a real contact with fewer to draw on could have another barrier", "at electron barriers under 0.09 eV the Fermi level is inside r²SCAN's own conduction band, whose electrons may hold the barrier up", "the search could add or remove atoms at the chemical potentials given, as if from a reservoir, and the interface energy includes what that gained; had the two crystals been their only source, with pure elements left over, the same cells would give 1.07 J/m², or less if those elements reacted in turn"]}, "run_times": ["structure search with the learned potential PET-MAD, 3 runs (156 to 168 atoms): 659 to 734 s each on 16 vCPUs (AMD EPYC).", "r²SCAN relaxation in our DFT code, 2 runs (156 to 159 atoms): 197 to 751 s each on 16 vCPUs (AMD EPYC, Intel Xeon).", "r²SCAN single point in our DFT code (159 atoms): 461 s on 60 vCPUs (AMD EPYC).", "r²SCAN single point in our DFT code (156 atoms): 148 s on 60 vCPUs (AMD EPYC)."]}